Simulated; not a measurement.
{"formula": "Sr8AuP5", "space_group": "I-4", "property": "orbital make-up of the electronic states", "method": {"name": "r²SCAN+rVV10, with Löwdin's projections of the states", "program": "our DFT code", "known_error": "In our tests on 61 crystals, our DFT code and VASP agreed within 0.05 eV on a centre and 1 point on a share nine times in ten, but another choice of orbitals often changes a share by 10 to 60% of itself, and typically moves a centre by 0.1 eV, or by 0.3 for an early metal's d and 0.7 for a metal's p."}, "notes": ["Our DFT code projects the states on free atoms' orbitals, made orthogonal by Löwdin's method, and our own script averages over energy, so counts and shares are approximate.", "A shell's centre is the mean energy of the middle 80% of its filled states, over all its element's atoms, and its marks are the means around their 10% and 90% points. Its count includes its share of the bonds, so a formally empty shell has one too.", "Energies are from the valence-band top, and states are counted down to −12 eV, or −17 for P 3p. A shell may have gaps between its marks, so its centre is a mean and needn't be a level. Weight in a distant band can pull a mark far out, and the centre too.", "The shares of the highest filled and the lowest empty state are means over any states that are degenerate with them. Those within 0.3 eV can differ, since a flatter band nearby can outweigh that state.", "The rest of the states lies in shells that aren't named, such as most elements' outer s, or in no orbital, as between the atoms. Most metals' empty p shells aren't projected on, so their neighbours' counts and shares take in part of that weight.", "The empty d shell of Sr is projected on for the shares, and not for the counts.", "The d shell of Sr is wide enough to take in part of the neighbours' states, so its weight in the filled states can be too high.", "These states are calculated without spin–orbit coupling, which would split Au 5d.", "The remaining notes are on the crystal's structure and ground state.", "The gap in r²SCAN+rVV10 is typically 20 to 30% too narrow, by our tests.", "With spin–orbit coupling a gap in r²SCAN+rVV10 is usually too narrow, so it needn't be nearer the real one than the gap without."], "values": {"filled_shells": {"Au 5d": {"electrons_per_atom": 9.9, "centre_eV": -4.16, "lower_mark_eV": -4.2, "upper_mark_eV": -4.1}, "P 3p": {"electrons_per_atom": 4.9, "centre_eV": -0.9, "lower_mark_eV": -1.9, "upper_mark_eV": -0.2}}, "shares_within_0.3_eV_of_the_valence_band_top_percent": {"P 3p": 74, "Sr 4d": 21, "the rest": 4}, "shares_within_0.3_eV_of_the_conduction_band_bottom_percent": {"Sr 4d": 64, "P 3p": 8, "the rest": 28}, "shares_of_the_highest_filled_state_percent": {"P 3p": 77, "Sr 4d": 19, "the rest": 4}, "shares_of_the_lowest_empty_state_percent": {"Sr 4d": 70, "P 3p": 6, "the rest": 24}}, "structure": {"cell": {"a": 9.293, "c": 9.204}, "sites": [["Sr", "8g", 0.069, 0.1896, 0.3162], ["Sr", "8g", 0.0746, 0.3327, 0.9431], ["Au", "2a", 0, 0, 0], ["P", "2c", 0, 0.5, 0.25], ["P", "8g", 0.1333, 0.2525, 0.6293]], "relaxed_in": "r²SCAN+rVV10", "starting_structure": "a calculated one from the Alexandria database"}, "ground_state": {"method": "r²SCAN+rVV10", "program": "our DFT code", "energy_above_hull_meV_per_atom": 0, "magnetic_order": "none"}, "run_times": {"this_property": ["Our DFT code, r²SCAN+rVV10 single point with density of states, 2 runs (14 atoms, 4×4×4 k-mesh, 9×9×9 k-mesh for the density of states): 54 to 64 s each on 16 vCPUs (AMD EPYC).", "Of these, the runs added for the analysis of the shells (methods run: r²SCAN+rVV10) used 17 vCPU-minutes.", "Of these, the runs added for the analysis of the band edges (methods run: r²SCAN+rVV10) used 14 vCPU-minutes.", "A calculation may also rest on runs that weren't added for it."]}}